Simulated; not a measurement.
{"formula": "Ag2Mg3Br8", "space_group": "C2/m", "property": "spin–orbit splittings at the band edges", "method": {"name": "r²SCAN with spin–orbit coupling", "program": "dft", "known_error": "In our tests on 11 semiconductors with no atom heavier than tellurium, r²SCAN's split-off energies were typically 5% under the measured ones (in Carrier and Wei, arXiv:cond-mat/0403409), while its gaps are usually too narrow, and its spin splittings have had only one test against measurement (Sakano et al., arXiv:1205.3005)."}, "notes": ["The bands, and so the gap, were made self-consistent with spin–orbit coupling, with no atom moved.", "The crystal has an inversion, which with time reversal keeps every level twofold, so no band's spins are split.", "The remaining notes are on the crystal's structure and ground state.", "r²SCAN+rVV10 puts Cu's and Ag's filled d levels too high, so such a compound's gap is typically 1 to 2 eV too narrow, and can close."], "caution": "The crystal's structure or ground state is in some doubt; see the notes after the results.", "values": {"r²SCAN_gap_without_the_coupling_eV": 3.48, "r²SCAN_gap_with_the_coupling_eV": 3.45, "valence_top_at": "Γ", "conduction_bottom_at": "Γ", "valence_spin_splitting_meV": 0, "valence_spin_splitting_coefficient_α_eV_Å": 0, "conduction_spin_splitting_meV": 0, "conduction_spin_splitting_coefficient_α_eV_Å": 0}, "structure": {"cell": {"a": 13.335, "b": 8.026, "c": 6.921, "beta": 111.43}, "sites": [["Ag", "4i", 0.3795, 0, 0.9239], ["Mg", "2a", 0, 0, 0], ["Mg", "4h", 0, 0.2499, 0.5], ["Br", "4i", 0.1221, 0, 0.7544], ["Br", "4i", 0.3729, 0, 0.2942], ["Br", "8j", 0.1186, 0.2222, 0.2682]], "relaxed_in": "r²SCAN+rVV10", "starting_structure": "a calculated one from the Alexandria database"}, "ground_state": {"method": "r²SCAN+rVV10", "program": "dft", "energy_above_hull_meV_per_atom": 35, "magnetic_order": "none"}, "notes_on_the_results": {"notes": ["Without the coupling, neither edge is a threefold level that lies clear of the other bands, so no split-off energy is given.", "The remaining notes are on the crystal's structure and ground state.", "The crystal's strongest bonds, judged by their lengths, formed layers before its relaxation, and now form a three-dimensional network."]}, "run_times": {"this_property": ["r²SCAN single point, 2 runs (13 atoms): 15 s (30 k-points) and 16 s (126 k-points) on 4 vCPUs (Intel Xeon).", "r²SCAN single point with band energies (13 atoms, 30 k-points, bands at 77 k-points): 11 s on 16 vCPUs (Intel Xeon).", "r²SCAN single point with band energies, 2 runs (13 atoms, 30 k-points): 8 s (bands at 16 k-points) and 19 s (bands at 11 k-points) on 4 vCPUs (Intel Xeon).", "r²SCAN+SOC single point with band energies (13 atoms, 30 k-points, with a search for the band edges over many further k-points): 15 s on 16 vCPUs (Intel Xeon).", "Together these used 11 vCPU-minutes."]}}